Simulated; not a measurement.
{"formula": "BaNbO2(AsO4)", "space_group": "P2_1/c", "property": "relaxed structure and formation energy", "method": {"name": "r²SCAN", "program": "dft", "known_error": "On oxides and halides in our tests, it missed measured formation enthalpies by 0.07 eV per atom and volumes by 1% on average. Its competing phases and elements may have used any of our builds. Put on one zero, their energies agreed within 0.13 meV per atom in nine of ten, but about one magnetic run in fifty ended in another state."}, "notes": ["A learned potential took the relaxation's first steps, and DFT finished it. No distortion of lower symmetry was looked for, except any that an order of spins or orbitals brings, so the crystal may be unstable against one.", "The hull is built from a list of measured and predicted phases of these elements, in the same method. Most of those were relaxed by a learned potential and then loosely by DFT, which in a few left the potential's cell as it was.", "In our tests the cohesive energies of 22 transition metals missed by 0.4 eV per atom on average, and a compound carries its elements' errors in proportion.", "A label such as O1 counts that element's sites, in the structure's order.", "The formation energy is relative to bcc Ba, bcc Nb, black As (not its usual form) and O₂ molecules.", "Our list of phases has no other structure of this formula, so none was compared.", "In a wide-gap oxide of Ti, V, Nb, Ta, Mo or W, the gap in r²SCAN is typically 0 to 15% below the measured edge of absorption, by our tests."], "structure": {"cell": {"a": 5.97, "b": 10.432, "c": 9.033, "beta": 91.77}, "sites": [["Ba", "4e", 0.1283, 0.1959, 0.4267], ["Nb", "4e", 0.3489, 0.5955, 0.4095], ["As", "4e", 0.3388, 0.6046, 0.7884], ["O", "4e", 0.0851, 0.6491, 0.3356], ["O", "4e", 0.1224, 0.5677, 0.8898], ["O", "4e", 0.2574, 0.6592, 0.6167], ["O", "4e", 0.3299, 0.0749, 0.9665], ["O", "4e", 0.4881, 0.0352, 0.2756], ["O", "4e", 0.4924, 0.2205, 0.6357]], "relaxed_in": "r²SCAN", "before_relaxation": {"source": "a guess, made by putting other elements into another crystal's structure, and relaxing or resizing it with learned potentials", "space_group": "P2_1/c", "cell": {"a": 5.948, "b": 10.449, "c": 9.044, "beta": 91.65}, "sites": [["Ba", "4e", 0.1338, 0.1943, 0.4256], ["Nb", "4e", 0.3463, 0.5943, 0.4087], ["As", "4e", 0.3382, 0.6066, 0.7871], ["O", "4e", 0.0819, 0.6463, 0.3344], ["O", "4e", 0.1195, 0.5702, 0.888], ["O", "4e", 0.257, 0.6604, 0.6151], ["O", "4e", 0.3279, 0.0745, 0.9676], ["O", "4e", 0.4885, 0.0331, 0.2754], ["O", "4e", 0.4914, 0.2224, 0.6382]]}}, "values": {"formation_energy_eV_per_atom": -2.531, "energy_above_hull_meV_per_atom": 0, "cohesive_energy_eV_per_atom": 5.68, "band_gap_eV": 4.14, "gap_is_direct": false, "least_direct_gap_eV": 4.16, "density_g_per_cm3": 4.74, "volume_Å3_per_atom": 15.62, "magnetic_order": "none", "dimensions_of_bonding": 3, "is_polar": false, "nearest_neighbours_Å": {"As–O": 1.65, "Nb–O": 1.78, "Ba–O": 2.63}, "neighbours": {"Ba": "9 O (8 at 2.63 to 3.08 and 1 at 3.57 Å) [2 more O at 4.00 to 4.03 Å]", "Nb": "6 O at 1.78 to 2.20 Å [NbO₆ octahedron, uneven bonds, angles 79 to 110°]", "As": "4 O at 1.65 to 1.72 Å [AsO₄ tetrahedron, angles 105 to 114°]", "O1": "1 Nb at 1.78 Å and 2 Ba at 2.70 and 3.00 Å", "O2": "1 As at 1.65 Å and 2 Ba at 2.63 and 2.77 Å", "O3 and O5": "1 As at 1.71 to 1.72 Å, 1 Nb at 2.06 to 2.08 Å (As–O–Nb 125 to 130°) and 1 Ba at 2.77 to 3.08 Å", "O4": "2 Nb at 1.85 and 2.20 Å (100° apart) and 1 Ba at 2.70 Å", "O6": "1 As at 1.70 Å, 1 Nb at 2.18 Å (As–O–Nb 116°) and 2 Ba at 2.85 and 3.57 Å"}, "shortest_distances_of_other_pairs_Å": {"Nb–Nb": 3.12, "Ba–As": 3.61, "Ba–Nb": 3.91}, "lowest_mixture_of_other_formulas": [{"formula": "Ba2As2O7", "space_group": "P-1", "share_of_atoms": 0.556, "formation_energy_eV_per_atom": -2.28, "structure_is_from": "the Materials Project"}, {"formula": "Nb9O21(AsO4)", "space_group": "C2", "share_of_atoms": 0.353, "formation_energy_eV_per_atom": -2.746, "structure_is_from": "the Materials Project"}, {"formula": "BaNb2O6", "space_group": "P2_1/c", "share_of_atoms": 0.091, "formation_energy_eV_per_atom": -3.121, "structure_is_from": "the Materials Project"}], "energy_above_that_mixture_meV_per_atom": -9}, "notes_on_the_results": {"notes": ["Through its 9 O, Ba shares edges with 3 Ba, 3 Nb and 1 As, and corners with 2 Nb and 4 As. Through its 6 O, Nb shares edges with 3 Ba and 1 Nb, and corners with 2 Ba and 3 As. Through its 4 O, As shares an edge with 1 Ba, and corners with 4 Ba and 3 Nb.", "The relaxed crystal is itself among the listed phases, one built by analogy with a form of BaVAsO₆.", "No moments survive from a start with parallel spins.", "The band gap is indirect, from the zone-boundary point k = (0.5, 0.5, 0) to the zone-boundary point k = (0.5, 0, 0). The least direct gap lies at a point near k = (0.5, 0.44, 0). Here k is in the reciprocal axes of the conventional cell."]}, "run_times": {"relaxation_and_ground_state": ["The learned potential PET-MAD, first guess at the structure, which DFT may not use (36 atoms): 15 s on 4 vCPUs (AMD EPYC).", "r²SCAN single point, 2 runs (36 atoms): 17 s (24 k-points, spin-polarised) and 17 s (64 k-points) on 16 vCPUs (AMD EPYC).", "r²SCAN relaxation (36 atoms, 24 k-points, 7 steps): 26 s on 16 vCPUs (AMD EPYC).", "r²SCAN single point with band energies, 3 runs (36 atoms, 24 k-points): from 14 s (bands at 19 k-points) to 24 s (bands at 74 k-points) on 16 vCPUs (AMD EPYC), summing to 55 s.", "Together these used 32 vCPU-minutes."]}}